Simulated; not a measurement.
{"formula": "Ti3O5", "space_group": "Cmc2_1", "property": "magnetic ordering temperature, exchange couplings and magnons", "method": {"name": "r²SCAN+U (U = 1.4 eV on Ti) fit to collinear orders' energies, with a classical Monte Carlo", "program": "The DFT code and UppASD 6.0.2", "known_error": "On oxides and fluorides with a U it was mostly too low, and came within a quarter of the measured ordering temperature for 7 of 9 in our first test but only 1 of 11 in a second, where it gave 0.1 to 2 times the measured one, and it was far too high for a ferromagnetic iodide."}, "notes": ["These values belong to the calculated collinear order, which may well not be the real one, and another order would have others.", "The couplings are from the energies of collinear orders, with the relaxed crystal held. 22 runs were made, in cells of up to 64 atoms. The k-meshes have 24 to 48 points.", "The model leaves out anisotropy, which can hold a collinear order against a small gain.", "The Curie–Weiss temperature is much rougher than an ordering temperature, and can have the wrong sign where couplings compete.", "A coupling's neighbours are the number of such pairs that an atom of its first site has, on average.", "With the same couplings, quantum spins S would have mean-field and Curie–Weiss temperatures (S + 1)/S times as large as these classical ones.", "With a U the couplings and magnons may still be too strong. Classical spins order too low, which can hide that in the temperature.", "An element's sites are numbered as they come in the structure.", "The remaining notes are on the crystal's structure and ground state.", "r²SCAN+U can choose the wrong magnetic order, or give one to a crystal that really has none.", "A U can give moments to a compound with one d electron that really has none, as it does the metal SrVO₃, and VO₂, whose ions really pair.", "With a U, an order of the d orbitals can distort a crystal far more than it really does."], "caution": "Some of these results are doubtful; see the notes after them.", "structure": {"cell": {"a": 3.784, "b": 9.983, "c": 10.021}, "sites": [["Ti", "4a", 0, 0.1309, 0], ["Ti", "4a", 0, 0.1354, 0.376], ["Ti", "4a", 0, 0.1947, 0.6881], ["O", "4a", 0, 0.0427, 0.5575], ["O", "4a", 0, 0.0556, 0.8215], ["O", "4a", 0, 0.2268, 0.1785], ["O", "4a", 0, 0.3122, 0.8702], ["O", "4a", 0, 0.3171, 0.5057]], "relaxed_in": "r²SCAN+U (U = 1.4 eV on Ti)", "starting_structure": "a calculated one from the Materials Project"}, "values": {"neel_temperature_K": null, "mean_field_temperature_K": null, "curie_weiss_temperature_K": 11, "model_keeps_the_order": false, "magnon_bandwidth_meV": null, "mean_spins_with_what_they_induce_μB": {"Ti3": 1.0, "Ti2": 1.0}, "chief_couplings": [{"pair": "Ti3–Ti2", "distance_Å": 3.16, "neighbours": 2, "spins": "opposed", "J_meV": -3.83}, {"pair": "Ti3–Ti2", "distance_Å": 3.18, "neighbours": 1, "spins": "parallel", "J_meV": 3.79}, {"pair": "Ti3–Ti2", "distance_Å": 3.8, "neighbours": 1, "spins": "parallel", "J_meV": 7.7}, {"pair": "Ti3–Ti2", "distance_Å": 4.94, "neighbours": 2, "spins": "parallel", "J_meV": 0.19}, {"pair": "Ti3–Ti2", "distance_Å": 5.36, "neighbours": 2, "spins": "parallel", "J_meV": 0.05}, {"pair": "Ti3–Ti2", "distance_Å": 5.72, "neighbours": 2, "spins": "opposed", "J_meV": 0.14}, {"pair": "Ti3–Ti2", "distance_Å": 6.67, "neighbours": 2, "spins": "opposed", "J_meV": -0.24}, {"pair": "Ti3–Ti3", "distance_Å": 3.78, "neighbours": 2, "spins": "parallel", "J_meV": -3.59}, {"pair": "Ti3–Ti3", "distance_Å": 5.34, "neighbours": 4, "spins": "opposed", "J_meV": 0.23}, {"pair": "Ti3–Ti3", "distance_Å": 5.47, "neighbours": 4, "spins": "opposed", "J_meV": 0.1}, {"pair": "Ti3–Ti3", "distance_Å": 6.34, "neighbours": 2, "spins": "parallel", "J_meV": 0.25}, {"pair": "Ti2–Ti2", "distance_Å": 3.78, "neighbours": 2, "spins": "parallel", "J_meV": 0.99}, {"pair": "Ti2–Ti2", "distance_Å": 5.34, "neighbours": 4, "spins": "opposed", "J_meV": 0.07}, {"pair": "Ti2–Ti2", "distance_Å": 5.69, "neighbours": 2, "spins": "parallel", "J_meV": 0.07}, {"pair": "Ti2–Ti2", "distance_Å": 5.82, "neighbours": 4, "spins": "opposed", "J_meV": 0.05}, {"pair": "Ti2–Ti2", "distance_Å": 6.84, "neighbours": 4, "spins": "parallel", "J_meV": 0.01}]}, "ground_state": {"method": "r²SCAN+U", "program": "dft", "energy_above_hull_meV_per_atom": 0, "magnetic_order": "antiferromagnetic"}, "notes_on_the_results": {"notes": ["They are fitted to E = −Σ J e·e over pairs of unit vectors, so a positive J favours parallel spins. There are 16 couplings, out to 6.8 Å, which take in those of longer bonds. The fit has no separate term for one bond within that reach. The fit misses the energies by 0.02 meV per spin, where those energies span 20 meV per spin.", "All of one atom's couplings add up to: Ti3 +11.8, Ti2 +21.5 meV. In such a sum each counts as positive where it favours this order. In the model, parallel spins lie 7.0 meV per spin above this order, with the structure held.", "Cooled in UppASD, the model ends in a spiral or canted state, 0.11 meV per spin below this order. That gain is 1.3% of the cooled state's energy. In that state the Ti3–Ti2 pairs at 3.16 Å that are opposed in this order have a mean cosine of −0.82, and the Ti3–Ti3 pairs at 3.78 Å that are parallel in this order have a mean cosine of +0.34.", "In a classical Monte Carlo (UppASD) the cooled state orders at 32 K, against 67 K in mean field. Since that state isn't the collinear order that was calculated, neither of its temperatures is given as a value.", "The remaining notes are on the crystal's structure and ground state.", "The crystal's relaxation began in space group Cmcm with 16 atoms in the primitive cell, and didn't keep that symmetry."]}, "run_times": {"this_property": ["r²SCAN+U single point, 22 runs (spin-polarised): from 34 s (32 atoms, 48 k-points) to 2.8 min (64 atoms, 24 k-points) on 16 vCPUs, summing to 32 min.", "UppASD, classical Heisenberg Monte Carlo temperature scan with the model's ground state (8 spins and 104 couplings per cell, supercells of some thousands of spins): 31 s on 16 vCPUs (AMD EPYC).", "Together these used 8.7 vCPU-hours."]}}